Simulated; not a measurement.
{"material": "I4₁md NbAs(001) on Fm-3m NbN(100)", "family": "joints between two conductors", "design": {"substrate": "NbN", "film": "NbAs", "fit": 1}, "method": "One abrupt interface between two stoichiometric slabs in vacuum, at 0 K, with the film strained to the substrate. Indices are on the axes of each space group's standard setting. Each crystal was relaxed beforehand in r²SCAN+rVV10 in VASP. The learned potential PET-MAD ranked its faces and endings, and with D3 chose the arrangement, and but for magnetic metals and some other magnets set the film's thinning and inner displacements and each slab's far face, which DFT holds as they are. On earlier builds of our DFT code (PAW, 480 eV, dipole correction), r²SCAN+rVV10 first relaxed up to 6 Å on each side of the interface, and the same atoms of each slab alone, for up to three pairs of endings. The reported pair is the one that then had the highest work of separation less the cost of its two cuts, which is the potential's. The (001) of NbAs is cut with its metal outermost. Wherever its bare slab's outer plane isn't yet wholly of As, the method starts that slab again with its outer bilayer slid and turned over, so that each Nb lies over an atom of As in the next bilayer, and each As over one of Nb. The film is then joined to the substrate again. PET-MAD, with D3, tries 48 placings of the two relaxed slabs as rigid bodies, and r²SCAN+rVV10 relaxes the best. That cell ends 0.09 J/m² above the first, so the first is reported. In the reported joined cell, NbAs's outer plane is still wholly of Nb. The other bare slab is the search's own, and may not be its lowest.", "check_against_measurements": {"summary": "The works were compared with published values for 30 pairs. The 6 pairs of solid elements, whose values rest on estimated surface energies, were 0.27 J/m² off (root mean square), but the 24 of a metal on a carbide, nitride or boride, mostly measured as liquid drops and then raised by 28% (the median by which the solid metals' calculated surface energies exceed their liquids' measured surface tensions), were 1.3 J/m² too high on average, and their differences hardly beat predicting none (1.15 against 1.26 J/m²). The work functions of 41 faces, nearly all of elements, were 0.31 eV off, and 0.11 eV too low on average. Works between other compounds, and the distance, are unchecked. About a fifth of the library was added after this comparison: most of its magnets, ordered alloys and semimetals, every crystal of over 24 atoms, and those with Pr, Nd or a noble gas.", "properties": {"work of separation": {"bar": "missed, with an error in a change of 1.18 J/m², against a bar of 0.45 and 1.44 for predicting no change", "least_change_taken_as_resolved": "1.45 J/m²"}, "contact potential": {"bar": "missed, with an error in a change of 0.41 eV, against a bar of 0.30 and 0.82 for predicting no change", "least_change_taken_as_resolved": "0.45 eV"}}}, "warnings": ["Nothing tests how far the two crystals would react in time, or whether this interface could be grown. Other faces, endings or oxygen contents can give very different values."], "caution": "Some of these results are doubtful; see the notes after them.", "substrate": {"formula": "NbN", "space_group": "Fm-3m", "lattice_lengths_A": [4.404, 4.404, 4.404], "face": "(100)", "cells_in_the_ending": 1, "outer_planes_before_relaxing": "NbN, NbN at 2.2 Å", "on_the_relaxed_bare_face": "each element's outermost atom lies at a depth of 0.0 Å for N and 0.3 Å for Nb", "bare_work_function_eV": null}, "film": {"formula": "NbAs", "space_group": "I4_1md", "lattice_lengths_A": [3.454, 3.454, 11.718], "face": "(001)", "cells_in_the_ending": 1, "outer_planes_before_relaxing": "Nb, As at 1.0 Å, Nb at 2.9 Å", "on_the_relaxed_bare_face": "each element's outermost atom lies at a depth of 0.0 Å for As and 0.9 Å for Nb", "note": "The lattice lengths are the unstrained crystal's, and the bare levels the strained film's.", "bare_work_function_eV": 4.44}, "fit": "4 cells of NbAs(001) on 5 of NbN(100), with [100] along [01-3], in 48.5 Å² and 92 atoms; the film is strained by +0.8% and +0.8% in the plane and −0.7% along its normal", "values": {"work_of_separation_J_per_m2": 1.28, "shortest_distance_across_A": null, "contact_potential_eV": null}, "standard_errors": {}, "definitions": {"work_of_separation_J_per_m2": "The energy to part the interface into two relaxed slabs, with the film still strained.", "shortest_distance_across_A": "The shortest distance between an atom of the substrate and one of the film.", "contact_potential_eV": "The film's work function less the substrate's, on the bare faces that join."}, "search": ["the learned potential PET-MAD, with D3's dispersion, relaxed 32 placings, and has a work of separation of 3.10 J/m² for this one, against its own bare slabs", "NbN ends, before relaxing and in one cell of its face, in NbN, NbN at 2.2 Å", "NbAs ends, before relaxing and in one cell of its face, in Nb, As at 1.0 Å, Nb at 2.9 Å"], "other_endings": [], "bonding": null, "structure": {"cell_A": [[3.114, 6.229, 0.0], [-6.229, 3.114, 0.0], [0.0, 0.0, 38.4]], "symbols": "Nb N Nb N Nb N Nb N Nb N Nb N Nb N Nb N Nb N Nb N Nb N Nb N Nb N Nb N Nb N Nb N Nb N Nb N Nb N Nb N Nb N Nb N Nb N Nb N Nb N Nb N Nb N Nb N Nb N Nb N As Nb As Nb As Nb As Nb As Nb As Nb As Nb As Nb As Nb As Nb As Nb As Nb As Nb As Nb As Nb As Nb", "substrate_atoms": 60, "positions_from_the_learned_potential_A": [[-1.55, 4.67, 7.97], [-3.11, 3.12, 7.7], [-3.11, 3.12, 9.89], [-1.56, 4.67, 10.08], [-1.56, 4.67, 12.25], [-3.11, 3.11, 12.25], [-3.09, 3.22, 14.36], [-1.51, 4.86, 14.49], [-1.53, 4.9, 16.77], [-3.09, 3.29, 16.84], [-3.08, 3.29, 19.2], [-1.45, 4.76, 19.03], [-1.55, 7.79, 7.97], [-3.11, 6.23, 7.7], [-3.11, 6.23, 9.89], [-1.56, 7.79, 10.08], [-1.56, 7.79, 12.25], [-3.11, 6.23, 12.25], [-3.15, 6.47, 14.38], [-1.61, 8.01, 14.53], [-1.48, 7.86, 16.77], [-3.1, 6.32, 16.57], [-3.01, 6.56, 18.74], [-1.59, 8.07, 19.02], [-4.67, 4.67, 7.97], [-6.22, 3.12, 7.7], [-6.23, 3.12, 9.89], [-4.67, 4.67, 10.08], [-4.67, 4.67, 12.25], [-6.23, 3.11, 12.25], [0.06, 0.3, 14.36], [-4.54, 4.81, 14.56], [-4.72, 4.84, 16.78], [-6.18, 3.18, 16.56], [-0.09, 0.28, 18.75], [-4.52, 4.92, 19.05], [1.56, 4.67, 7.97], [0.01, 3.12, 7.7], [0.0, 3.12, 9.89], [1.56, 4.67, 10.08], [1.56, 4.67, 12.25], [0.0, 3.11, 12.25], [0.18, 3.28, 14.39], [1.57, 5.01, 14.35], [1.6, 4.69, 16.48], [-0.06, 3.32, 16.56], [0.17, 3.22, 18.74], [1.6, 4.86, 18.58], [-1.55, 1.56, 7.97], [0.01, 6.23, 7.7], [0.0, 6.23, 9.89], [-1.56, 1.56, 10.08], [-1.56, 1.56, 12.25], [0.0, 6.23, 12.25], [0.01, 6.57, 14.34], [-1.47, 1.81, 14.55], [-1.48, 1.73, 16.81], [0.14, 6.36, 16.53], [-0.04, 6.3, 18.72], [-1.62, 1.68, 19.07], [-0.75, 7.97, 30.7], [-3.09, 7.2, 29.79], [-2.3, 8.75, 27.79], [-1.52, 6.41, 26.83], [-3.09, 7.19, 24.88], [-0.75, 7.97, 23.96], [-3.08, 3.3, 22.03], [0.88, 7.26, 21.16], [-2.31, 4.86, 30.7], [-4.64, 4.08, 29.79], [-3.86, 5.63, 27.79], [-3.08, 3.3, 26.83], [-4.64, 4.08, 24.88], [-2.3, 4.86, 23.96], [-1.52, 6.42, 22.02], [-0.82, 4.17, 21.14], [2.36, 6.42, 30.7], [0.03, 5.64, 29.79], [0.81, 7.19, 27.79], [1.59, 4.86, 26.83], [0.04, 5.64, 24.88], [2.37, 6.41, 23.93], [0.03, 1.75, 21.99], [-2.23, 8.67, 21.15], [0.81, 3.3, 30.7], [-1.53, 2.52, 29.79], [-0.75, 4.08, 27.79], [0.03, 1.74, 26.83], [-1.52, 2.52, 24.88], [0.81, 3.31, 23.93], [1.59, 4.86, 21.94], [-3.93, 5.58, 21.16]], "relaxed_positions_A": [[-1.55, 4.67, 7.97], [-3.11, 3.12, 7.7], [-3.11, 3.12, 9.89], [-1.56, 4.67, 10.08], [-1.56, 4.67, 12.25], [-3.11, 3.11, 12.25], [-3.09, 2.92, 14.37], [-1.52, 4.68, 14.44], [-1.54, 4.8, 16.72], [-3.07, 3.14, 16.75], [-3.12, 3.16, 18.97], [-1.45, 4.6, 18.98], [-1.55, 7.79, 7.97], [-3.11, 6.23, 7.7], [-3.11, 6.23, 9.89], [-1.56, 7.79, 10.08], [-1.56, 7.79, 12.25], [-3.11, 6.23, 12.25], [-3.29, 6.23, 14.39], [-1.71, 7.77, 14.53], [-1.47, 7.71, 16.76], [-3.14, 6.16, 16.58], [-2.95, 6.42, 18.76], [-1.58, 7.92, 19.08], [-4.67, 4.67, 7.97], [-6.22, 3.12, 7.7], [-6.23, 3.12, 9.89], [-4.67, 4.67, 10.08], [-4.67, 4.67, 12.25], [-6.23, 3.11, 12.25], [0.1, 0.12, 14.38], [-4.55, 4.58, 14.59], [-4.75, 4.63, 16.84], [-6.2, 3.0, 16.57], [-0.11, 0.16, 18.74], [-4.54, 4.8, 19.12], [1.56, 4.67, 7.97], [0.01, 3.12, 7.7], [0.0, 3.12, 9.89], [1.56, 4.67, 10.08], [1.56, 4.67, 12.25], [0.0, 3.11, 12.25], [0.21, 3.13, 14.37], [1.56, 4.87, 14.35], [1.59, 4.53, 16.5], [-0.05, 3.17, 16.55], [0.2, 3.07, 18.73], [1.61, 4.7, 18.6], [-1.55, 1.56, 7.97], [0.01, 6.23, 7.7], [0.0, 6.23, 9.89], [-1.56, 1.56, 10.08], [-1.56, 1.56, 12.25], [0.0, 6.23, 12.25], [-0.02, 6.45, 14.37], [-1.4, 1.61, 14.53], [-1.43, 1.6, 16.79], [0.18, 6.24, 16.52], [-0.08, 6.17, 18.67], [-1.63, 1.56, 19.07], [-0.79, 7.93, 30.8], [-3.12, 7.15, 29.88], [-2.34, 8.7, 27.89], [-1.56, 6.37, 26.93], [-3.11, 7.15, 24.97], [-0.77, 7.93, 24.03], [-3.1, 3.25, 22.06], [0.86, 7.19, 21.11], [-2.34, 4.81, 30.8], [-4.68, 4.04, 29.88], [-3.89, 5.59, 27.89], [-3.11, 3.25, 26.93], [-4.68, 4.04, 24.97], [-2.34, 4.81, 24.03], [-1.54, 6.36, 22.07], [-0.86, 4.14, 21.08], [2.33, 6.37, 30.8], [-0.0, 5.59, 29.88], [0.78, 7.15, 27.89], [1.56, 4.81, 26.93], [0.0, 5.59, 24.97], [2.33, 6.36, 24.0], [-0.01, 1.7, 22.03], [-2.27, 8.62, 21.15], [0.77, 3.26, 30.8], [-1.56, 2.48, 29.88], [-0.78, 4.03, 27.89], [-0.0, 1.7, 26.93], [-1.55, 2.47, 24.97], [0.78, 3.27, 24.0], [1.55, 4.82, 22.0], [-3.96, 5.55, 21.16]], "largest_force_eV_per_A": 0.06}, "notes_on_the_results": {"warnings": ["Alone, the slab of NbAs has rearranged, moving an atom of Nb by 2.1 Å. Its bare levels are that slab's, and the work is measured against it.", "The new slab is one more start, and not a search of the face's reconstructions, and the second joined cell is one more placing. A lower joined cell would have a higher work, and could have another line-up and dipole. The comparison with measurements had each search's own bare slabs and joined cell, so it doesn't test a work that is found this way.", "The two joined cells are within 0.15 J/m² of each other, so either may form."], "why_null": "Values of bare_work_function_eV, contact_potential_eV, shortest_distance_across_A and bonding that aren't known to be sound are left out."}, "run_times": ["structure search with the learned potential PET-MAD and D3 (92 atoms): 149 s on 16 vCPUs (AMD EPYC).", "r²SCAN+rVV10 relaxation of a slab in our DFT code, 3 runs (32 to 92 atoms): 65 to 538 s each on 16 vCPUs (AMD EPYC).", "r²SCAN+rVV10 single point of a slab in our DFT code, 3 runs (32 to 92 atoms): 50 to 238 s each on 16 vCPUs (AMD EPYC, Intel Xeon).", "r²SCAN+rVV10 single point of a slab in our DFT code, 3 runs (60 to 92 atoms): 103 to 164 s each on 16 vCPUs (AMD EPYC).", "r²SCAN+rVV10 single point of a slab in our DFT code, 2 runs (32 atoms): 57 to 94 s each on 8 vCPUs (AMD EPYC).", "r²SCAN+rVV10 relaxation of a slab in our DFT code, 2 runs (32 to 92 atoms): 43 to 334 s each on 8 vCPUs (AMD EPYC, Intel Xeon).", "search of a film's placings with the learned potential PET-MAD and D3 (92 atoms): 40 s on 16 vCPUs (AMD EPYC)."]}